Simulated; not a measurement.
{"formula": "MnTl2SnPo4", "space_group": "I-42m", "property": "magnetic ordering temperature, exchange couplings and magnons", "method": {"name": "r²SCAN+rVV10 fit to collinear orders' energies, with a classical Monte Carlo", "program": "The DFT code and UppASD 6.0.2", "known_error": "On insulators in our tests, it came within a quarter of the measured ordering temperature for 8 of 17, and was mostly too high."}, "notes": ["The couplings are from the energies of collinear orders, with the relaxed crystal held. 12 runs were made, in cells of up to 32 atoms. The k-meshes have 16 to 36 points.", "The Curie–Weiss temperature is much rougher than an ordering temperature, and can have the wrong sign where couplings compete.", "A coupling's neighbours are the number of such pairs that an atom of its first site has, on average.", "With the same couplings, quantum spins S would have mean-field and Curie–Weiss temperatures (S + 1)/S times as large as these classical ones.", "For Cr, Mn, Fe and Ni, r²SCAN's couplings are about 1.2 to 2.2 times too strong (judging by Alaei et al., arXiv:2504.15764). Classical spins order too low, which partly hides that in the temperature.", "The values leave out spin–orbit coupling.", "The remaining notes are on the crystal's structure and ground state.", "Nearly all the compounds of Po from which the hull is built are copies of like elements' compounds, so a missing competing phase is likelier than usual.", "The ground state's band edges weren't searched for again with spin–orbit coupling, so its gap with that may be too wide. The ground state's two gaps alone don't show whether spin–orbit coupling has inverted the bands.", "Without spin–orbit coupling, the gap in r²SCAN+rVV10 of a compound of Pb, Bi or Po can be far wider than the real one, as it is in PbTe and Bi₂Te₃.", "With spin–orbit coupling a gap in r²SCAN+rVV10 is usually too narrow, unless the bands are inverted, so it needn't be nearer the real one than the gap without.", "r²SCAN+rVV10 can choose the wrong magnetic order, or give one to a crystal that really has none."], "caution": "Some of these results are doubtful; see the notes after them.", "values": {"neel_temperature_K": 28, "mean_field_temperature_K": 46, "curie_weiss_temperature_K": -102, "model_keeps_the_order": true, "magnon_bandwidth_meV": 6.7, "fastest_magnon_speed_km_per_s": 4.3, "mean_spins_with_what_they_induce_μB": {"Mn": 5.0}, "chief_couplings": [{"pair": "Mn–Mn", "distance_Å": 7.11, "neighbours": 8, "spins": "opposed", "J_meV": -2.39}, {"pair": "Mn–Mn", "distance_Å": 7.17, "neighbours": 2, "spins": "parallel", "J_meV": -2.4}, {"pair": "Mn–Mn", "distance_Å": 8.68, "neighbours": 4, "spins": "parallel", "J_meV": -0.62}]}, "structure": {"cell": {"a": 8.683, "c": 7.166}, "sites": [["Mn", "2a", 0, 0, 0], ["Tl", "4c", 0, 0.5, 0], ["Sn", "2b", 0, 0, 0.5], ["Po", "8i", 0.1826, 0.1826, 0.2472]], "relaxed_in": "r²SCAN+rVV10", "starting_structure": "a calculated one, made by putting other elements into a structure from the Materials Project or the Crystallography Open Database, with its cell estimated from like compounds, by learned potentials and a fit to DFT's volumes"}, "ground_state": {"method": "r²SCAN+rVV10", "program": "dft", "energy_above_hull_meV_per_atom": 0, "magnetic_order": "antiferromagnetic"}, "notes_on_the_results": {"notes": ["They are fitted to E = −Σ J e·e over pairs of unit vectors, so a positive J favours parallel spins. There are 3 couplings, out to 8.7 Å, which take in those of longer bonds. The fit misses the energies by 0.19 meV per spin, where those energies span 19 meV per spin.", "All of one atom's couplings add up to: Mn +11.9 meV. In such a sum each counts as positive where it favours this order. In the model, parallel spins lie 19 meV per spin above this order, with the structure held.", "This order isn't quite stable in the model, but cooling it in UppASD finds nothing that is lower by a thousandth of its energy.", "In one direction its order has next to no stiffness, since its layers or chains are hardly coupled or since couplings cancel, and a lone layer or chain of such spins never quite orders. So the Monte Carlo's figure is only an estimate: the temperature at which the order spreads across the finite sample that was simulated, or across one of its layers. Whether and where the real crystal orders would depend on its anisotropy and on quantum fluctuations, which are left out. Couplings that oppose this order cancel 38% of those that favour it. The Monte Carlo's figure is sensitive to errors in that share.", "The magnons are from linear spin-wave theory without anisotropy. The long waves' speed in the slowest direction couldn't be settled."]}, "run_times": {"this_property": ["r²SCAN+rVV10 single point, 2 runs (16 atoms, 36 k-points, spin-polarised): 96 s to 2.0 min each on 4 vCPUs (Intel Xeon).", "r²SCAN+rVV10 single point, 10 runs (spin-polarised): from 44 s (16 atoms, 32 k-points) to 3.1 min (32 atoms, 16 k-points) on 16 vCPUs (Intel Xeon), summing to 16 min.", "UppASD, classical Heisenberg Monte Carlo temperature scan with the model's ground state and spin waves (2 spins and 14 couplings per cell, supercells of some thousands of spins): 52 s on 16 vCPUs (AMD EPYC).", "Together these used 4.6 vCPU-hours."]}}